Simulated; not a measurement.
{"material": "amorphous Al₇₅Si₂₅ oxynitride with 50% N", "nominal_atomic_percent": {"Al": 32.61, "N": 28.26, "O": 28.26, "Si": 10.87}, "how_its_cells_were_made": "The learned potential PET-MAD-S 1.6 cooled 6 melts of about 100 atoms (starting temperature 3700 to 4300 K) at 82 to 94 K/ps, with its pressure corrected to DFT's, to 45% of their starting temperature, and then to 300 K in a few ps. VASP, in r²SCAN+rVV10 without spin, then relaxed each glass's atoms and volume at 0 K. Springs kept the hot anions from pairing. So fast a quench leaves more disorder than a real glass has, and the composition may really crystallise or unmix.", "cell": "Number 4 of 6. One cell's values scatter about the glass's.", "atoms_in_the_cell": {"Al": 34, "N": 28, "O": 29, "Si": 10}, "structure": {"method": "A learned potential's quench, last relaxed in r²SCAN+rVV10 by our DFT code.", "cubic_cell_side_angstrom": 10.317, "positions_angstrom": {"Al": [[4.09, 10.21, 3.34], [3.88, 8.08, 6.19], [5.37, 5.63, 4.65], [1.34, 0.19, 3.39], [0.51, 3.56, 4.56], [8.15, 6.62, 0.73], [9.2, 8.19, 3.36], [1.74, 7.1, 8.04], [4.29, 3.55, 7.22], [0.22, 9.21, 6.1], [2.64, 2.0, 1.55], [4.82, 4.51, 2.01], [6.74, 3.01, 3.98], [9.29, 5.18, 3.25], [7.61, 0.86, 5.42], [6.27, 6.69, 7.14], [6.84, 9.33, 9.98], [5.42, 7.77, 1.87], [10.08, 2.16, 2.4], [6.0, 4.48, 9.72], [3.77, 9.22, 9.24], [10.25, 4.51, 6.93], [5.46, 1.56, 0.86], [1.89, 7.79, 3.82], [1.82, 4.31, 9.57], [1.73, 4.79, 2.26], [5.64, 1.2, 8.2], [1.0, 0.79, 10.16], [3.14, 1.87, 8.83], [3.16, 0.76, 5.82], [8.42, 6.29, 5.69], [0.48, 6.71, 0.9], [4.1, 6.58, 9.54], [3.47, 3.12, 3.9]], "N": [[4.02, 8.05, 0.51], [9.33, 6.71, 2.14], [0.25, 8.04, 7.48], [0.2, 3.91, 2.81], [6.67, 0.25, 0.95], [4.12, 1.65, 7.1], [2.22, 4.2, 4.7], [8.52, 4.57, 7.66], [3.39, 7.96, 7.94], [5.16, 3.89, 3.98], [9.21, 0.37, 6.45], [2.69, 9.12, 2.79], [0.11, 1.61, 4.2], [7.89, 4.77, 0.14], [7.1, 1.27, 3.67], [1.94, 6.67, 2.35], [0.44, 8.84, 4.3], [5.45, 7.35, 5.61], [3.01, 1.33, 4.08], [3.15, 3.65, 2.12], [7.9, 7.55, 4.49], [6.05, 3.28, 1.13], [9.68, 5.11, 5.12], [9.38, 6.65, 9.59], [8.34, 9.21, 8.92], [5.81, 9.12, 3.21], [5.94, 3.6, 8.04], [1.05, 0.99, 1.7]], "O": [[6.79, 7.73, 0.67], [5.45, 9.74, 8.85], [8.76, 2.35, 1.26], [2.72, 6.99, 5.21], [7.78, 4.19, 2.94], [3.77, 9.53, 5.29], [1.42, 0.38, 6.3], [0.23, 4.27, 8.77], [8.56, 9.59, 2.59], [6.68, 9.76, 5.76], [4.09, 0.96, 1.77], [2.52, 0.19, 9.31], [4.72, 1.8, 9.62], [4.67, 5.25, 0.32], [4.11, 5.11, 6.27], [0.4, 2.9, 6.39], [1.26, 8.26, 0.41], [1.99, 2.45, 10.16], [2.95, 3.62, 8.32], [7.36, 2.74, 5.75], [0.97, 5.01, 0.65], [10.04, 0.99, 9.01], [6.8, 5.26, 5.95], [1.45, 5.61, 6.92], [2.43, 6.01, 9.28], [7.39, 1.27, 8.13], [8.0, 7.17, 7.25], [5.24, 6.22, 2.82], [5.68, 6.26, 8.69]], "Si": [[7.19, 3.87, 6.96], [6.49, 8.48, 4.76], [9.12, 7.83, 8.35], [2.55, 8.08, 1.44], [9.1, 4.95, 9.2], [2.57, 5.4, 5.74], [8.76, 0.39, 8.22], [7.11, 10.3, 2.54], [0.16, 1.38, 5.86], [7.69, 3.53, 1.36]]}}, "density": {"method": "The volume that VASP's r²SCAN+rVV10 gave after the learned potential's quench.", "known_error": "It was 4% from the measured density (root mean square) in 45 oxide glasses and dense films.", "g_per_cm3": 3.11}, "thermal_conductivity": {"method": "Calculated by the harmonic theory of Allen and Feldman, in r²SCAN+rVV10 without spin, by our plane-wave PAW DFT code. That relaxed the cell's atoms again at its volume, to 0.003 eV/Å, and found its force constants by perturbation theory, at 500 eV and Γ. They were interpolated to 4×4×4 wavevectors, with the long-ranged forces of the Born charges. A mode's diffusivity sums its couplings to the others by the heat flux, and we gave that sum's delta function a Gaussian's standard deviation of 1.6 meV, which is four spacings of the lower half of the modes. The modes have Bose–Einstein statistics, and the structure is frozen at every temperature. Anharmonicity, the long free paths of sound waves, any electrons' heat and a film's interfaces are left out.", "known_error": "It usually reads low, and it failed its check on films. For about 55 bulk oxide glasses at room temperature, it gave a median 0.8 of the measured value, and 0.65 to 1.1 for eight in ten. About a quarter of those were measured as diffusivities, which we multiplied by our own heat capacities. For 19 oxide and nitride films the median was 0.8 too, but that range was 0.5 to 1.6, and it predicted the changes between one laboratory's films no better than assuming none. In–Zn and In–Ga–Zn oxides read 0.45 to 0.75, and no oxide of Hf or Zr could be checked. Other temperatures are nearly unchecked, and the cold values can be much lower still, as Si₃N₄'s was at 100 K.", "cautions": ["Some of these results are doubtful; see the notes after them."], "at_300_k_w_per_m_k": 1.48, "along_x_y_and_z_at_300_k_w_per_m_k": [1.5, 1.47, 1.47], "by_temperature_w_per_m_k": {"100 K": 0.553, "150 K": 0.89, "200 K": 1.15, "250 K": 1.34, "300 K": 1.48, "400 K": 1.66, "500 K": 1.76, "600 K": 1.83}, "notes_on_the_results": {"cautions": ["In this cell, halving or doubling the Gaussian changes the value at 100 K by 15%."]}}, "dielectric_response": {"method": "Perturbation theory in r²SCAN+rVV10 by our DFT code, on a shifted 2×2×2 mesh, with the ions' part from the harmonic modes at Γ. One soft mode can dominate that part in a cell.", "known_error": "These weren't themselves checked against measurements. In 356 oxide cells both constants were a median 2% above those of a method in VASP, whose static constant erred by about 25% against measured oxides. That one was 1.6 to 1.8 times too high for five of nine films with much La or Zr, and only 0.4 to 0.6 of the four highest measured constants, those of Nb₂O₅, SrTa₂O₆, LaLuO₃ and a bismuth borate.", "electronic_dielectric_constant": 3.5, "static_dielectric_constant": 9.42, "mean_born_charges_e": {"Al": 2.73, "N": -2.33, "O": -2.01, "Si": 3.11}}, "run_times": ["r²SCAN+rVV10 relaxation, perturbation theory with a field and Allen–Feldman sums in our DFT code (101 atoms): 352 s on 16 vCPUs (AMD EPYC)."]}